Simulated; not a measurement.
{"molecule": "SeMe(CF3)", "what": "The cross section and rate for the ionisation of methyl(trifluoromethyl)selenium by electrons, with its polarisability, in the gas", "formula": "C2H3F3Se", "ligands": {"Me": "methyl", "CF3": "trifluoromethyl"}, "about": "Each species is calculated as one molecule in vacuum, in its lowest form found. Molecules are chosen to fill series, and some have never been made.", "series": ["The ions of MMe(CF3), in the gas", "The ions of Se(CF3)X, in the gas", "The ions of SeMeX, in the gas", "The ions of SeMe₂₋ₙ(CF3)ₙ, in the gas"], "method": {"structure": "The lowest form found of the neutral, a singlet, from starts that the learned potential OrbMol-v2 proposed. It was relaxed in ωB97X-D3(BJ), in PySCF.", "cross_section": "The binary-encounter-Bethe (BEB) model of Kim and Rudd (Phys. Rev. A 50, 3954), a formula with no fitted constant, on the binding and kinetic energies of Hartree–Fock orbitals from PySCF 2.15.1. Those are in def2-TZVP. The level with the largest share (95%) of the orbital that ωB97X-D3(BJ)'s ion lacks is moved to ωB97M-V's vertical ionisation energy, as is any that lies above that, and the others keep Hartree–Fock's energies, which are often too deep. The rates depend strongly on those levels, so they're rougher than the peak. It's the total over all the ions that a collision gives, but leaves out excitation followed by autoionisation. Orbitals of like energies are listed together. Atoms beyond Ne have that basis uncontracted, and SBKJC core potentials, after Huo and Kim (Chem. Phys. Lett. 319, 576). Ionisation from those cores is left out.", "on_G₀W₀'s_levels": "The same sum, on ωB97X-D3(BJ)'s orbitals in that basis, with their binding energies from PySCF's G₀W₀ (density-fitted, by analytic continuation), and with no level moved. Each estimates a band of the photoelectron spectrum, without spin–orbit coupling, though beyond about 20 eV a real band often breaks up into satellites. Levels that DFT puts deeper than 40 eV only keep DFT's energies, and are marked so. A level's make-up is Löwdin's, in the free atoms' orbitals.", "dipole_and_polarisability": "ωB97M-V without its VV10 term, in PySCF, with all electrons in x2c-TZVPPall and diffuse functions. The polarisability is the electronic part alone, from the dipole in small static fields."}, "checks_against_measurements": ["On 13 measured peak cross sections of main-group molecules (etchants, CO2 and halides of Si, Ga, Ge and Sn), BEB on Hartree–Fock's levels is off by a mean of 1.54 Å² (20.6%), and it misses the limits that were set beforehand (20% in values, 50% in their differences, and 85% of those with the right sign). Its mean signed error is -9.8%, and its largest is 3.71 Å². Its differences between related molecules are 38% off, and 10 of the 11 that are clearly not zero have the right sign. On those 13, BEB on G₀W₀'s levels is off by 22.7%, and misses the limits too. On 7 more (alcohols, oxides of nitrogen and C2H2), which are too few to judge, the two are off by 12.5% and 20.6%, or 16.1% and 19.5% with a rough value for SiMe4.", "The rates, and the cross sections away from the peak, aren't checked.", "On 240 measured photoelectron bands up to 20 eV, of 50 small closed-shell molecules with no metal (matched in order), G₀W₀ is off by a mean of 0.24 eV (1.6%) and at most 1.0 eV, which passes the limit of 3% that was set beforehand. On 58 measured first bands of closed shells, many with heavy atoms, G₀W₀ is off by a mean of 0.15 eV (1.3%) and at most 0.5 eV, which passes the limit of 3% that was set beforehand. Radicals' aren't checked.", "On 16 measured polarisabilities (of hydrides, halides, three metallocenes and OsO4), ωB97M-V is off by a mean of 0.31 Å³ (3.6%), which passes the limit of 6% that was set beforehand, as do its trends. It had no case like this one, so this counts as unchecked."], "vertical_ionisation_energy_eV": {"ωB97M-V": 9.42, "PBE0-D3(BJ)": 9.35, "r²SCAN-D4": 9.29, "B2GP-PLYP-D3(BJ)": 9.44, "CCSD(T)": 9.52}, "Hartree–Fock_orbitals_[binding_eV,kinetic_eV,electrons]": [[9.8, 19.0, 2, "moved to the ionisation energy"], [12.6, 27.7, 2], [13.9, 43.8, 2], [16.5, 29.2, 4], [17.8, 94.4, 2], [18.2, 89.9, 4], [19.4, 84.5, 4], [20.9, 56.5, 2], [22.5, 75.5, 4], [24.1, 45.1, 2], [26.5, 63.5, 2], [28.8, 30.2, 2], [44.6, 105.2, 4], [47.1, 91.4, 2], [306.8, 436.0, 2], [313.6, 436.6, 2], [716.8, 1013.4, 6]], "BEB_cross_section_Å²": {"10 eV": 0.116, "12 eV": 0.53, "15 eV": 1.31, "20 eV": 2.92, "30 eV": 6.08, "50 eV": 9.21, "70 eV": 10.2, "100 eV": 10.4, "200 eV": 8.78, "500 eV": 5.47, "1000 eV": 3.4}, "its_peak": {"eV": 88, "Å²": 10.4}, "BEB_rate_coefficient_for_Maxwellian_electrons_m³_per_s": {"kT = 2 eV": {"value": 2.6e-16, "with_the_methods'_highest_and_lowest_ionisation_energies": [2.4e-16, 2.8e-16]}, "kT = 3 eV": {"value": 1.9e-15, "with_the_methods'_highest_and_lowest_ionisation_energies": [1.8e-15, 2e-15]}, "kT = 5 eV": {"value": 1.2e-14, "with_the_methods'_highest_and_lowest_ionisation_energies": [1.1e-14, 1.2e-14]}, "kT = 10 eV": {"value": 6.2e-14, "with_the_methods'_highest_and_lowest_ionisation_energies": [6.2e-14, 6.3e-14]}}, "on_G₀W₀'s_levels": {"G₀W₀_levels_[binding_eV,kinetic_eV,electrons,make-up]": [[9.5, 20.5, 2, "91% Se 4p"], [12.1, 37.4, 2, "50% Se 4p"], [13.1, 43.7, 2, "35% C 2p, 30% Se 4p"], [15.3, 95.4, 2, "98% F 2p"], [15.4, 53.3, 2, "40% F 2p, 34% C 2p"], [15.4, 60.7, 2, "50% F 2p, 30% C 2p"], [15.9, 61.2, 2, "54% F 2p, 26% C 2p"], [16.0, 68.4, 2, "65% F 2p, 21% C 2p"], [17.0, 83.6, 4, "97% F 2p"], [18.6, 52.6, 2, "50% F 2p"], [20.3, 77.2, 4, "74% F 2p"], [21.7, 49.5, 2, "31% F 2p"], [23.5, 63.2, 2, "33% C 2s, 32% F 2p"], [25.1, 26.7, 2, "38% Se 4s, 26% C 2s"], [38.3, 105.6, 4, "82% F 2s"], [41.0, 89.7, 2, "69% F 2s, 20% C 2s"], [280.7, 435.5, 2, "99% C 1s", "DFT's"], [286.9, 436.0, 2, "100% C 1s", "DFT's"], [674.9, 1012.8, 6, "100% F 1s", "DFT's"]], "BEB_cross_section_Å²": {"10 eV": 0.0964, "12 eV": 0.488, "15 eV": 1.33, "20 eV": 3.34, "30 eV": 6.96, "50 eV": 10.4, "70 eV": 11.5, "100 eV": 11.6, "200 eV": 9.84, "500 eV": 6.11, "1000 eV": 3.8}, "its_peak": {"eV": 88, "Å²": 11.7}, "BEB_rate_coefficient_for_Maxwellian_electrons_m³_per_s": {"kT = 2 eV": 2.6e-16, "kT = 3 eV": 2e-15, "kT = 5 eV": 1.3e-14, "kT = 10 eV": 7e-14}, "agreement": "Its first level, at 9.49 eV, is 1% above ωB97M-V's vertical ionisation energy. Its peak is 12% above that on Hartree–Fock's levels, and its rate at kT = 3 eV is 5% above theirs."}, "in_ωB97M-V": {"dipole_moment_D": 2.34, "mean_polarisability_Å³": 8.43}, "atoms_in_ωB97X-D3(BJ)_Å": "Se 0.000 0.000 0.000; C 1.794 0.352 0.646; H 2.308 -0.584 0.854; H 2.305 0.879 -0.158; H 1.756 0.984 1.531; F -1.874 -1.285 1.451; C -0.605 -0.891 1.619; F 0.129 -1.975 1.917; F -0.562 -0.091 2.698", "run_times": ["ωB97X-D3(BJ) relaxations of a neutral species, with its vibrations, and its single points in four functionals and with spin–orbit coupling, and its ions at that structure, its Hartree–Fock orbitals and its dipole in small fields, in PySCF (9 atoms): 746 s on 4 vCPUs (AMD EPYC).", "ωB97X-D3(BJ) single points of a neutral and its cation, with the neutral's Hartree–Fock orbitals and G0W0 levels, in PySCF (9 atoms): 56 s on 4 vCPUs (Intel Xeon)."]}